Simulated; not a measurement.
{"formula": "ZrCr2", "space_group": "Fd-3m", "property": "relaxed structure and ground state", "method": {"name": "revPBE+D3", "program": "dft", "in_general": "The crystal is relaxed with density functional theory in a plane-wave PAW code, using revPBE+D3, with spin. That is revPBE, a GGA functional, with the D3(BJ) correction for dispersion forces. DFT starts from a learned potential's guess (PET-MAD or PET-OMat) where that lies near the starting structure, and from the starting structure too where the guess goes far. A few collinear magnetic orders are tried wherever a moment survives, and the relaxation keeps the starting symmetry unless such an order lowers it. All this is at 0 K, for perfectly ordered crystals, without zero-point energy, spin–orbit coupling or a Hubbard U."}, "values": {"volume_Å3_per_atom": 14.5, "density_g_per_cm3": 7.45, "formation_energy_eV_per_atom": -0.041, "band_gap_eV": 0.0, "magnetic_order": "none"}, "structure": {"origin_choice": 2, "cell": {"a": 7.034}, "sites": [["Zr", "8a", 0.125, 0.125, 0.125], ["Cr", "16d", 0.5, 0.5, 0.5]], "relaxed_in": "revPBE+D3", "starting_structure": "a measured one from the Crystallography Open Database", "before_relaxation": {"space_group": "Fd-3m", "origin_choice": 2, "cell": {"a": 7.215}, "sites": [["Zr", "8a", 0.125, 0.125, 0.125], ["Cr", "16d", 0.5, 0.5, 0.5]]}}, "measured": ["Measured at an unlisted temperature: a = 7.215 Å (Doklady Akademii Nauk SSSR 161, 1378, 1965; COD 1524738). The relaxed volume is 7.3% smaller."], "notes_on_the_results": {"notes": ["Relaxed ZrCr₂: space group Fd-3m, 6 atoms in the primitive cell, 14.50 Å³ per atom, 7.45 g/cm³", "Neighbours: Zr has 12 Cr at 2.92 Å and 4 Zr at 3.05 Å. Cr has 6 Cr at 2.49 Å and 6 Zr at 2.92 Å [icosahedron].", "Formation energy: −0.041 eV per atom, from hcp Zr (space group P6_3/mmc) and antiferromagnetic bcc Cr (space group Im-3m).", "Magnetism: no moments. No lower state came from starting with parallel or opposed spins.", "Band gap (revPBE+D3): none, so it is a metal. The density of states at the Fermi level, averaged over about 0.1 eV, is 0.60 per eV per atom."]}, "run_times": {"this_calculation": ["revPBE+D3 single point, 18 runs: from 4 s (6 atoms, 7×7×7 k-mesh, light settings) to 36 s (12 atoms, 256 k-points, spin-polarised, light settings) on 4 vCPUs (Intel Xeon), summing to 4.7 min.", "revPBE+D3 relaxation (6 atoms, 432 k-points, 5 steps): 7 s on 4 vCPUs (Intel Xeon).", "revPBE+D3 single point with band energies (6 atoms, 8×8×8 k-mesh, bands at 96 k-points): 7 s on 4 vCPUs (Intel Xeon).", "s-dftd3, D3 dispersion energies at several volumes (6 atoms): 1 s on 4 vCPUs (Intel Xeon).", "Together these used 20 vCPU-minutes."]}}